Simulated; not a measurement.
{"formula": "Nb2Ni2Sn", "space_group": "Cmmm", "property": "plasma frequency and Fermi velocity", "method": {"name": "r²SCAN", "program": "The DFT code and BoltzTraP2 26.3.1", "known_error": "In our tests on 28 metals, its plasma frequencies missed the measured ones by 13% in the median and were mostly too high, most of all in the magnets Fe and FeSn, at 1.7 and 2.6 times the measured."}, "notes": ["BoltzTraP2 interpolated the bands from 432 irreducible k-points. The sums over the Fermi surface are at 300 K, without spin–orbit coupling. The plasma frequency is Drude's, unscreened. All electrons are taken to have one mean free path λ, which isn't calculated. Correlations that make electrons heavier are left out."], "caution": "The crystal's structure or ground state is in some doubt; see the notes after the results.", "structure": {"cell": {"a": 4.173, "b": 12.773, "c": 2.903}, "sites": [["Nb", "4i", 0, 0.131, 0], ["Ni", "4j", 0, 0.2996, 0.5], ["Sn", "2c", 0.5, 0, 0.5]], "relaxed_in": "r²SCAN", "starting_structure": "a calculated one from the Alexandria database"}, "values": {"plasma_frequency_eV": 4.22, "rms_fermi_velocity_1e5_m_per_s": 4.26, "resistivity_times_mean_free_path_1e-16_ohm_m2": 12.1, "lowest_plasma_frequency_eV": 3.28, "highest_plasma_frequency_eV": 5.03, "resistivity_times_mean_free_path_along_best_axis_1e-16_ohm_m2": 8.5, "resistivity_times_mean_free_path_along_worst_axis_1e-16_ohm_m2": 20.5}, "ground_state": {"method": "r²SCAN", "program": "dft", "energy_above_hull_meV_per_atom": 79, "magnetic_order": "none"}, "notes_on_the_results": {"notes": ["The plasma frequency is 5.03 eV along c, 4.15 along a and 3.28 along b, with a root mean square of 4.22. On their own k-mesh, these sums have 0.58 states per eV and atom at the Fermi level.", "The resistivity times λ is 8.50 × 10⁻¹⁶ Ω m² along c, 12.4 along a and 20.5 along b, with a harmonic mean of 12.1.", "The remaining notes are on the crystal's structure and ground state.", "Another structure of this formula, one built by analogy with a form of Zr₂Ni₂Sn, in space group P4_2/mnm, lies 62 meV per atom below the crystal."]}, "run_times": {"this_property": ["r²SCAN single point with band energies, 3 runs (5 atoms, 560 k-points): from 14 s (bands at 161 k-points) to 19 s (bands at 432 k-points) on 4 vCPUs (Intel Xeon), summing to 48 s.", "BoltzTraP2, band interpolation and Boltzmann transport, 2 runs (5 atoms, 4 bands): 5 s (161 irreducible k-points) and 5 s (432 irreducible k-points) on 4 vCPUs (AMD EPYC).", "Together these used 3.9 vCPU-minutes."]}}